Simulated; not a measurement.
{"formula": "Zn6Ga8Sn", "space_group": "R-3", "property": "relaxed structure and formation energy", "method": {"name": "r²SCAN", "program": "dft", "known_error": "On alloys and other crystals with few anions or none in our tests, it missed measured formation enthalpies by 0.05 eV per atom and volumes by 1.5% on average. Its competing phases and elements may have used any of our builds. Put on one zero, their energies agreed within 0.13 meV per atom in nine of ten, but about one magnetic run in fifty ended in another state."}, "notes": ["A learned potential took the relaxation's first steps, and DFT finished it. No distortion of lower symmetry was looked for, except any that an order of spins or orbitals brings, so the crystal may be unstable against one.", "The values with spin–orbit coupling rest on a further run, with no atom moved. All the others leave it out.", "The hull is built from a list of measured and predicted phases of these elements, in the same method. Most of those were relaxed by a learned potential and then loosely by DFT, which in a few left the potential's cell as it was.", "The states at the Fermi level are averaged over about 0.1 eV.", "A label such as Ga1 counts that element's sites, in the structure's order.", "The formation energy is relative to hcp Zn, α-Ga and grey Sn.", "Our list of phases has no other structure of this formula, so none was compared.", "r²SCAN puts grey tin, the reference for Sn, about 0.1 eV per atom too far below white tin, the metal (against the real difference in Mehl et al., arXiv:2010.07168). So a metal's formation energy can be about 0.1 eV too high for each Sn atom, as our fit to measured intermetallics also finds, with a wide scatter. That changes its energy above the hull only where elemental Sn is a competing phase."], "structure": {"cell": {"a": 8.023, "c": 14.231}, "sites": [["Zn", "18f", -0.0074, 0.1915, 0.3651], ["Ga", "6c", 0, 0, 0.2083], ["Ga", "18f", 0.0086, 0.6767, 0.132], ["Sn", "3a", 0, 0, 0]], "relaxed_in": "r²SCAN", "before_relaxation": {"source": "a calculated one from the Alexandria database", "space_group": "R-3", "cell": {"a": 8.255, "c": 14.147}, "sites": [["Zn", "18f", 0.0002, 0.1962, 0.3701], ["Ga", "6c", 0, 0, 0.2134], ["Ga", "18f", 0.0066, 0.6891, 0.1299], ["Sn", "3a", 0, 0, 0]]}}, "values": {"formation_energy_eV_per_atom": 0.107, "energy_above_hull_meV_per_atom": 107, "cohesive_energy_eV_per_atom": 2.21, "band_gap_eV": 0.0, "states_at_fermi_level_per_eV_per_atom": 0.29, "unenhanced_sommerfeld_coefficient_mJ_per_K2_per_mol_of_atoms": 0.69, "density_g_per_cm3": 6.71, "volume_Å3_per_atom": 17.63, "magnetic_order": "none", "formation_energy_with_spin_orbit_eV_per_atom": 0.108, "band_gap_with_spin_orbit_eV": 0.0, "states_at_fermi_level_with_spin_orbit_per_eV_per_atom": 0.3, "dimensions_of_bonding": 3, "is_polar": false, "nearest_neighbours_Å": {"Zn–Ga": 2.61, "Ga–Sn": 2.96}, "neighbours": {"Zn": "5 Ga at 2.61 to 2.79 Å, 3 Zn (2 at 2.71 and 1 at 2.73 Å) and 1 Sn at 3.36 Å", "Ga1": "3 Zn at 2.73 Å, 6 Ga (3 at 2.75 and 3 at 2.84 Å) and 1 Sn at 2.96 Å", "Ga2": "4 Zn at 2.61 to 2.79 Å, 5 Ga at 2.75 to 2.91 Å and 1 Sn at 3.23 Å", "Sn": "8 Ga (2 at 2.96 and 6 at 3.23 Å) and 6 Zn at 3.36 Å"}, "lowest_mixture_of_other_formulas": [{"formula": "Ga", "share_of_atoms": 0.533}, {"formula": "Zn", "share_of_atoms": 0.4}, {"formula": "Sn", "share_of_atoms": 0.067}], "energy_above_that_mixture_meV_per_atom": 107}, "notes_on_the_results": {"notes": ["No lower state came from starting with parallel spins."]}, "run_times": {"relaxation_and_ground_state": ["The learned potential PET-MAD, first guess at the structure, which DFT may not use (15 atoms): 21 s on 4 vCPUs (AMD EPYC).", "r²SCAN single point, 2 runs (15 atoms): 17 s (50 k-points, spin-polarised) and 22 s (162 k-points, light settings) on 4 vCPUs (Intel Xeon).", "r²SCAN single point, 3 runs (15 atoms): from 8 s to 14 s (both of those: 162 k-points, spin-polarised, light settings) on 16 vCPUs, summing to 31 s.", "r²SCAN relaxation (15 atoms, 162 k-points, 5 steps): 16 s on 16 vCPUs (AMD EPYC).", "r²SCAN single point with band energies (15 atoms, 175 k-points, bands at 134 k-points): 25 s on 16 vCPUs (AMD EPYC).", "r²SCAN single point with density of states (15 atoms, 80 k-points, 640-point k-mesh for the density of states): 14 s on 16 vCPUs (AMD EPYC).", "r²SCAN+SOC single point with density of states (15 atoms, 80 k-points, 640-point k-mesh for the density of states): 51 s on 16 vCPUs (Intel Xeon).", "Together these used 41 vCPU-minutes."]}}